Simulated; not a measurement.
{"formula": "In3GaAs4", "space_group": "P-43m", "property": "point defect", "of": {"defect": "As on Ga's site"}, "method": {"name": "DD-RSH-CAM supercell at one k-point, with the atoms held where r²SCAN+rVV10 left them after a search in PBEsol, and corrected for its size", "program": "VASP 6.6.1, with our DFT code for the band gap and the permittivities, and pydefect 0.10.1 for the correction", "known_error": "This sort of defect wasn't checked systematically, but donors' levels deeper than 0.1 eV were 0.4 eV from measured ones on average, and anion vacancies' 0.2 eV."}, "notes": ["Those differ slightly, which adds to the error of any difference between the runs, and can by itself fail a check.", "Charges from +2 to −2 were calculated, in a supercell of 48 atoms whose images lie 10.3 Å apart. There, at one mean-value k-point, away from Γ, VASP relaxed 15 defect structures with PBEsol, and then, with r²SCAN+rVV10, the best at each charge that the defect held. A relaxation stops, often at its first step in the second functional, once it is predicted to gain under 4 meV more in the first or 8 meV in the second, and that gain is counted. One that runs out of steps may have up to 50 meV left. The size correction (after Kumagai and Oba) uses a static permittivity of 14.5, from our DFT code's perturbation theory with r²SCAN. That functional gives this crystal a direct gap of only 0.28 eV, so the permittivity is a rough one, from a coarse k-mesh that avoids the points of high symmetry.", "Only the nearest neighbours are listed, so longer bonds may be left out."], "caution": "Some of these results are doubtful; see the notes after them.", "values": {"host_band_gap_eV": 0.66, "stable_charges": [2, 1, 0], "further_charges_may_be_stable": true, "transition_levels": [{"charges": "+2/+1", "above_valence_band_eV": 0.4, "below_conduction_band_eV": 0.27}, {"charges": "+1/0", "above_valence_band_eV": null, "below_conduction_band_eV": null}]}, "structure": {"cell": {"a": 5.973}, "sites": [["In", "3c", 0, 0.5, 0.5], ["Ga", "1a", 0, 0, 0], ["As", "4e", 0.2395, 0.2395, 0.2395]], "relaxed_in": "r²SCAN+rVV10", "starting_structure": "an ordered model of a disordered alloy, made by putting other elements into a structure from the Materials Project or the Crystallography Open Database and relaxing it with the learned potential PET-OMat"}, "ground_state": {"method": "r²SCAN+rVV10", "program": "our DFT code", "energy_above_hull_meV_per_atom": 15, "magnetic_order": "none"}, "notes_on_the_results": {"notes": ["VASP then ran DD-RSH-CAM on three of the defect's structures and on the perfect cell, with the atoms held. Those are the states that were stable in r²SCAN or might become so, and the hybrid hasn't tested any other charge. The valence-band top is the perfect cell's highest level, moved by r²SCAN's step from its k-point to the true top, and the gap of 0.7 eV is DD-RSH-CAM's by our DFT code. DD-RSH-CAM's share of exact exchange falls from 100% at short range to 8% at long range, which is the inverse of the crystal's electronic permittivity, and is half way between at 0.4 Å.", "As the Fermi level rises through the gap, the defect's charge goes from +2 to +1, then 0. (+2/+1) lies 0.40 eV above the valence-band top and 0.27 eV below the conduction-band bottom. (+1/0) isn't settled: at a charge of 0, a further electron may well be held like the one before it, but this method can't show by how much. It isn't known whether the defect can turn negative.", "Counting from the valence-band top, the study from r²SCAN+rVV10's energies, in HSE06's gap of 0.6 eV, has (+2/+1) at 0.21 eV; (+1/0) at 0.55 eV. That puts (+2/+1) 0.37 eV and (+1/0) 0.03 eV below HSE06's conduction-band bottom.", "At a charge of +2, it has 4 As at 2.48 Å, where Ga had 4 As at 2.48 Å. At a charge of +1, with one unpaired electron and 76% of the atoms' spin on five As, it has 4 As at 2.55 Å, where Ga had 4 As at 2.48 Å.", "These further numbers aren't settled. By DD-RSH-CAM's own states, at +2, +1 and 0, (+1/0) lies 0.05 eV inside the conduction band.", "The remaining notes are on the crystal's structure and ground state.", "In r²SCAN+rVV10, a gap as narrow as this crystal's is often half the real one, or less."]}, "run_times": {"this_property": ["Our DFT code, r²SCAN DFPT permittivity and Born charges with their ground state (8 atoms, 256 k-points, 256-point k-mesh for the density and further k-points of its own for the field's response): 31 s on 16 vCPUs (AMD EPYC).", "Our DFT code, RPA@r²SCAN dielectric matrix at one q-point with its ground state (8 atoms, 4 k-points, 889 empty bands, 150 eV screening cutoff): 10 s on 16 vCPUs (AMD EPYC).", "Our DFT code, DD-RSH-CAM single point (8 atoms, 5×5×5 k-mesh): 32 s on 16 vCPUs (AMD EPYC).", "Our DFT code, DD-RSH-CAM's screened stand-in single point with band energies, 2 runs (8 atoms, 5×5×5 k-mesh): 38 s (bands at 1 k-point) and 62 s (bands at 3 k-points) on 16 vCPUs (AMD EPYC).", "Our DFT code, r²SCAN single point, 2 runs (8 atoms): 9 s (54 k-points) and 15 s (256 k-points) on 4 vCPUs (Intel Xeon).", "Our DFT code, r²SCAN single point with band energies, 4 runs (8 atoms): from 9 s (5×5×5 k-mesh, bands at 4 k-points) to 16 s (108 k-points, bands at 51 k-points) on 4 vCPUs, summing to 47 s.", "Our DFT code, HSE06 single point with band energies, 2 runs (8 atoms, 5×5×5 k-mesh): 37 s (bands at 1 k-point) and 44 s (bands at 3 k-points) on 16 vCPUs (AMD EPYC).", "Our DFT code, r²SCAN DFPT permittivity and Born charges with their ground state (8 atoms, 54 k-points): 3.3 min on 4 vCPUs (Intel Xeon).", "Our DFT code, r²SCAN DFPT Γ-point phonons with their ground state (8 atoms, 54 k-points): 17 min on 4 vCPUs (Intel Xeon).", "pydefect, finite-size charge corrections, 16 runs: 2 to 3 s each on 4 vCPUs (Intel Xeon), summing to 33 s.", "Its runs, timed or not, include those on the perfect crystal, and the semilocal search for the defect's structures."]}}